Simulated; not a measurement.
{"formula": "NpPtGa5", "space_group": "P4/mmm", "property": "electric field gradients and quadrupole couplings", "method": {"name": "r²SCAN", "program": "dft", "known_error": "These runs use the DFT code's usual PAW data, as the ground state did."}, "notes": ["The gradients are for atoms at rest. Vzz is the tensor's principal value of largest size. A coupling is the size of eQVzz/h, for the isotope's tabulated quadrupole moment Q (Stone, IAEA, INDC(NDS)-0833, 2021). A site's number counts its element's sites in the structure's order.", "Spin–orbit coupling is left out, which can move the gradients at and beside Np and Pt. In our tests it moved some heavy elements' by next to nothing, and Bi's in Bi₂Se₃ by over half.", "We haven't compared a gradient at Pt with measurement, so the known error doesn't cover it.", "The remaining notes are on the crystal's structure and ground state.", "A partly filled 5f shell has several states in r²SCAN, and a calculation can end in one that is up to 0.1 eV per atom above the lowest, with another gap and another ranking of the magnetic orders. In our tests, r²SCAN's volumes for metals with moments on uranium, plutonium or americium ran from 6% too small to 15% too large.", "The ground state's moments on neptunium are the spins alone, without the orbital moments that spin–orbit coupling brings. The real moments on neptunium, and their order, may be quite different, and in many such metals they vanish.", "DFT can miss strong correlation in the 5f bands of neptunium, so the real states at the Fermi level may be quite different.", "r²SCAN can give a metal moments that are too large, or that the real one lacks, and can choose the wrong order."], "caution": "Some of these results are doubtful; see the notes after them.", "structure": {"cell": {"a": 4.334, "c": 6.867}, "sites": [["Np", "1a", 0, 0, 0], ["Pt", "1b", 0, 0, 0.5], ["Ga", "1c", 0.5, 0.5, 0], ["Ga", "4i", 0, 0.5, 0.2978]], "relaxed_in": "r²SCAN", "starting_structure": "a calculated one from the Alexandria database"}, "values": {"sites": {"Np": {"Vzz_1e21_V_per_m2": null}, "Pt": {"Vzz_1e21_V_per_m2": -3.8, "asymmetry": 0.58, "Vzz_axis": "along c"}, "Ga1": {"Vzz_1e21_V_per_m2": 5.49, "asymmetry": 0.67, "isotope": "69Ga", "quadrupole_coupling_size_MHz": 22.7, "highest_NQR_line_MHz": 12.2}, "Ga2": {"Vzz_1e21_V_per_m2": 13.8, "asymmetry": 0.24, "isotope": "69Ga", "quadrupole_coupling_size_MHz": 57.0, "highest_NQR_line_MHz": 28.8}}}, "ground_state": {"method": "r²SCAN", "program": "dft", "energy_above_hull_meV_per_atom": 0, "magnetic_order": "antiferromagnetic"}, "notes_on_the_results": {"notes": ["In 10²¹ V/m², Vzz comes out as −4.41 (asymmetry 0.79) at Np. That isn't given as a value, since the f shell may be partly filled, and this calculation can't be relied on for which of its orbitals are filled.", "At Pt, a coarser mesh of k-points changes the gradient by 8%.", "By Löwdin's projections in the DFT code, Pt's d orbitals hold 8.90 electrons, and dxy + dx²−y² − (dxz + dyz)/2 − dz² is −0.02, with z along the axis of Vzz. These counts move charge from anions to cations, so they compare only between sites with like neighbours, and to about 0.03 electron. A positive imbalance makes Vzz more positive, but uneven p orbitals, which aren't counted, often outweigh it.", "The gradient at Pt is what is left of large parts that cancel.", "At Ga1 and Ga2, a coarser mesh of k-points may change the gradient by up to a quarter, or by 0.04 × 10²¹ V/m² where it is small.", "The gradients are those of the magnetic state, whose order, uneven filling of the orbitals or slight distortion can give a site a gradient or an asymmetry that the structure's symmetry forbids. Where it makes a site's atoms differ, the largest is given. Vzz runs from +13.0 to +13.8 at Ga2. An NQR line leaves out the hyperfine field of that order, which would split it."]}, "run_times": {"this_property": ["r²SCAN single point with electric field gradients, 3 runs (14 atoms, 720 k-points, spin-polarised): 68 s to 1.7 min each on 16 vCPUs (Intel Xeon), summing to 4.3 min.", "r²SCAN search for the lowest filling of the orbitals with electric field gradients (14 atoms, 720 k-points, spin-polarised): 22 min on 16 vCPUs (Intel Xeon).", "r²SCAN single point with electric field gradients on a coarser k-mesh as a check (14 atoms, 320 k-points, spin-polarised): 1.7 min on 4 vCPUs (Intel Xeon).", "r²SCAN single point (14 atoms, 320 k-points, spin-polarised): 68 s on 16 vCPUs (Intel Xeon).", "Together these used 7.5 vCPU-hours."]}}